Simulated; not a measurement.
{"formula": "WSe2", "space_group": "P6_3/mmc", "property": "point defect", "of": {"defect": "Ge on Se's site"}, "method": {"name": "HSE06 supercell at one k-point, with the atoms relaxed from where r²SCAN+rVV10 left them after a search in PBEsol, and corrected for its size, with r²SCAN+rVV10's changes of energy in a larger supercell of 114 atoms", "program": "VASP 6.6.1, with our DFT code for the band gap and the permittivities, and pydefect 0.10.1 for the correction", "known_error": "This sort of defect wasn't checked systematically, but donors' levels deeper than 0.1 eV were 0.3 eV from measured ones on average, and anion vacancies' 0.5 eV; those tests had no larger supercell and no relaxation in the hybrid. This method failed a later check on impurities of many sorts, though it would have passed without the cases in Ge. It missed 11 of 52 measured levels, and we allowed at most a fifth. With each missed one put at a band edge, it was off by 17% of the gap on average, and a guess of mid-gap by 24%. That leaves out 54 more, which it hadn't settled or hadn't been run for. Of the 33 in hosts other than Ge it missed 2, and was off by 9%, against that guess's 24%."}, "notes": ["Charges from +2 to −2 were calculated, in a supercell of 54 atoms whose images lie 9.9 Å apart. There, at one mean-value k-point, away from Γ, VASP relaxed 21 defect structures with PBEsol, and then, with r²SCAN+rVV10, the best at each charge that the defect held. A relaxation stops, often at its first step in the second functional, once it is predicted to gain under 4 meV more in the first or 8 meV in the second, and that gain is counted. One that runs out of steps may have up to 50 meV left. The size correction (after Kumagai and Oba) uses a static permittivity of 6.4 to 14.6 by axis.", "Only the nearest neighbours are listed, so longer bonds may be left out.", "The remaining notes are on the crystal's structure and ground state.", "The gap in r²SCAN+rVV10 is typically 20 to 30% too narrow, by our tests."], "caution": "Some of these results are doubtful; see the notes after them.", "values": {"host_band_gap_eV": 1.52, "stable_charges": [0, -1, -2], "transition_levels": [{"charges": "0/-1", "above_valence_band_eV": 0.59, "below_conduction_band_eV": 0.93}, {"charges": "-1/-2", "above_valence_band_eV": 1.23, "below_conduction_band_eV": 0.29}], "capture_of_a_carrier": {"charge_before": 0, "captures": "electron", "zero_phonon_line_eV": 0.93, "relaxation_energy_eV": 0.33, "mean_phonon_energy_meV": 23, "huang_rhys_factor": 14.8, "classical_barrier_to_nonradiative_capture_eV": 0.27, "emission_peak_if_radiative_eV": 0.6, "emission_width_at_300_K_eV": 0.32}}, "structure": {"cell": {"a": 3.3, "c": 13.149}, "sites": [["W", "2c", "1/3", "2/3", 0.25], ["Se", "4f", "1/3", "2/3", 0.6233]], "relaxed_in": "r²SCAN+rVV10", "starting_structure": "a measured one from the Crystallography Open Database"}, "ground_state": {"method": "r²SCAN+rVV10", "program": "our DFT code", "energy_above_hull_meV_per_atom": 0, "magnetic_order": "none"}, "notes_on_the_results": {"notes": ["VASP then relaxed the perfect cell and five of the defect's structures in HSE06, on the same lattice but without dispersion forces. The perfect cell's atoms moved by up to 0.02 Å, which gained 0.13 eV, and the defect's structures were given the same moves beforehand. The valence-band top is the perfect cell's highest level, moved by r²SCAN's step from its k-point to the true top. The gap of 1.52 eV is HSE06's by our DFT code on r²SCAN's structure, plus the 0.02 eV by which relaxing widened it at the cell's k-point. These values leave out spin–orbit coupling, which narrows the ground state's gap by 0.08 eV.", "With r²SCAN+rVV10, VASP also relaxed the states that are stable or nearly so in a larger supercell, of 114 atoms whose images lie 14.4 Å apart, and corrected them likewise. That changed their energies by −0.06 eV at +1, −0.04 eV at 0, −0.07 eV at −1 and −0.07 eV at −2. HSE06 wasn't run in that cell, and its energies at those charges are given the same changes.", "As the Fermi level rises through the gap, the defect's charge goes from 0 to −1, then −2. (0/−1) lies 0.59 eV above the valence-band top and 0.93 eV below the conduction-band bottom. (−1/−2) lies 1.23 eV above the valence-band top and 0.29 eV below the conduction-band bottom. No positive state was found to be stable in the gap (though the crossing (+1/0) lies only 0.14 eV inside the valence band).", "Counting from the valence-band top, the study from r²SCAN+rVV10's energies, in HSE06's gap of 1.50 eV on r²SCAN's structure, has (0/−1) at 0.47 eV; (−1/−2) at 1.09 eV.", "At a charge of −2, it has 3 W at 2.60 Å, where Se had 3 W at 2.52 Å. At a charge of −1, with one unpaired electron and 38% of the atoms' spin on one Ge, it has 3 W at 2.52 Å, where Se had 3 W at 2.52 Å. At a charge of 0, it has 3 W at 2.45 Å and 1 Se at 2.85 Å, where Se had 3 W at 2.52 Å.", "In HSE06 some of the charge is in a band at a charge of +2, so that state is left out.", "The defect's own relaxation in HSE06 gained 0.01 eV at +1, 0.00 eV at 0, 0.01 eV at −1 and 0.00 eV at −2.", "At a charge of 0 the defect can capture an electron from the conduction-band bottom, which frees 0.93 eV. The atoms then move, by 3.8 amu^½ Å in mass-weighted distance, and give 0.33 eV to phonons, so the emission peaks at 0.60 eV. By the forces that set off that motion, the phonons' mean energy is 23 meV, and so the Huang–Rhys factor is 15. That makes the band 0.20 eV wide at half its height in the cold, and 0.32 eV at 300 K. The two states' parabolas cross 0.27 eV up, which is the classical barrier to capture without light. Any error in HSE06's gap passes into these energies. Stiff modes rule the phonons' mean energy, so the Huang–Rhys factor is a lower bound. In our one test, HSE06 put the emission of C in GaN 0.6 eV too low.", "That near the conduction-band bottom, and at so high a charge, (−1/−2) may not lie in the gap at all, given the error of the correction for the cell's size.", "In r²SCAN another spin lay about as low at a charge of 0. The hybrid wasn't run with that spin, so such a charge may be more stable than it seems here.", "The functionals r²SCAN+rVV10 and HSE06 agree that this defect can turn negative (an acceptor level), and that it is stable at a charge of 0, −1 and −2. A level counts here however deep it is, and needn't dope the crystal. Of the levels that can be compared, (0/−1) differs most: r²SCAN+rVV10 and HSE06 put it 31% and 39% of the way up their gaps, and differ by 8% of the gap. These results aren't independent: the hybrid starts from r²SCAN+rVV10's structures and spins and tries no other charge, and r²SCAN+rVV10 takes HSE06's band edges. The defect wasn't calculated in DD-RSH-CAM.", "Across a series of dopants on Se's site in this crystal, r²SCAN+rVV10 and HSE06 mostly agree on the trend of the levels that both give as values. Among 6 dopants, 19 pairs of those levels have the same charges and lie at least 5% of the gap apart in some functional, and both put 18 of these pairs in the same order. That leaves out any level that one of them doesn't settle, on which they may agree less. On whether a dopant can turn positive, negative, both or neither anywhere in the gap, they agree for 8 of the 8 whose stable charges both give. DD-RSH-CAM has too few of those levels to be compared."]}, "run_times": {"this_property": ["Our DFT code, r²SCAN single point, 2 runs (6 atoms): 4 s (363 k-points) and 6 s (98 k-points) on 4 vCPUs.", "Our DFT code, r²SCAN single point with band energies, 3 runs (6 atoms): from 4 s (98 k-points, bands at 27 k-points) to 15 s (243 k-points, bands at 4 k-points) on 4 vCPUs, summing to 28 s.", "Our DFT code, HSE06 single point with band energies (6 atoms, 128 k-points, bands at 3 k-points): 21 s on 16 vCPUs (AMD EPYC).", "Our DFT code, r²SCAN DFPT Γ-point phonons, permittivity and Born charges with their ground state (6 atoms, 128 k-points, further k-points of its own for the field's response): 44 s on 4 vCPUs (AMD EPYC 9R45).", "pydefect, finite-size charge corrections, 32 runs: 2 to 8 s each on 4 vCPUs (AMD EPYC), summing to 2.0 min.", "Its runs, timed or not, include those on the perfect crystal, and the semilocal search for the defect's structures."]}}